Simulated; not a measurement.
{"formula": "ThAsSe", "space_group": "P4/nmm", "property": "plasma frequency and Fermi velocity", "method": {"name": "r²SCAN", "program": "The DFT code and BoltzTraP2 26.3.1", "known_error": "In our tests on 28 metals, its plasma frequencies missed the measured ones by 13% in the median and were mostly too high, most of all in the magnets Fe and FeSn, at 1.7 and 2.6 times the measured."}, "notes": ["BoltzTraP2 interpolated the bands from 2176 irreducible k-points. The sums over the Fermi surface are at 300 K, without spin–orbit coupling. The plasma frequency is Drude's, unscreened. All electrons are taken to have one mean free path λ, which isn't calculated. Correlations that make electrons heavier are left out."], "values": {"plasma_frequency_eV": 4.84, "rms_fermi_velocity_1e5_m_per_s": 8.34, "resistivity_times_mean_free_path_1e-16_ohm_m2": 19.6, "lowest_plasma_frequency_eV": 1.15, "highest_plasma_frequency_eV": 5.87, "resistivity_times_mean_free_path_along_best_axis_1e-16_ohm_m2": 13.7, "resistivity_times_mean_free_path_along_worst_axis_1e-16_ohm_m2": 130}, "structure": {"origin_choice": 2, "cell": {"a": 4.147, "c": 8.523}, "sites": [["Th", "2c", 0.25, 0.25, 0.2623], ["As", "2a", 0.75, 0.25, 0], ["Se", "2c", 0.25, 0.25, 0.6309]], "relaxed_in": "r²SCAN", "starting_structure": "a calculated one from the Materials Project"}, "ground_state": {"method": "r²SCAN", "program": "dft", "energy_above_hull_meV_per_atom": 13, "magnetic_order": "none"}, "notes_on_the_results": {"notes": ["The plasma frequency is 5.87 eV in the ab plane and 1.15 along c, with a root mean square of 4.84. On their own k-mesh, these sums have 0.31 states per eV and atom at the Fermi level.", "The resistivity times λ is 13.7 × 10⁻¹⁶ Ω m² in the ab plane and 130 along c, with a harmonic mean of 19.6.", "The remaining notes are on the crystal's structure and ground state.", "An estimate puts this formula's other structure higher. It rests on a stored DFT result in the DFT code's r²SCAN+rVV10, shifted by a fit to the scale of the DFT code's r²SCAN. Only the shift depends on a structure that a learned potential relaxed."]}, "run_times": {"this_property": ["r²SCAN single point with band energies, 2 runs (6 atoms, 294 k-points): 9 s (bands at 60 k-points) and 14 s (bands at 147 k-points) on 4 vCPUs (AMD EPYC).", "r²SCAN single point with band energies, 7 runs (6 atoms, 294 k-points): from 10 s (bands at 354 k-points) to 28 s (bands at 2,176 k-points) on 16 vCPUs (AMD EPYC), summing to 1.7 min.", "BoltzTraP2, band interpolation and Boltzmann transport, 5 runs (6 atoms, 4 bands): from 6 s (147 irreducible k-points) to 38 s (2,176 irreducible k-points) on 4 vCPUs (AMD EPYC), summing to 69 s.", "Together these used 34 vCPU-minutes."]}}